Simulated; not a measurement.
{"material": "P-3m1 PtSe₂(0001) on I-42m Cu₂ZnGeS₄(110)", "family": "metals on semiconductors and insulators", "design": {"substrate": "Cu2ZnGeS4", "film": "PtSe2", "fit": 1}, "method": "One abrupt interface between two stoichiometric slabs in vacuum, at 0 K, with the film strained to the substrate. Indices are on the axes of each space group's standard setting. Each crystal was relaxed beforehand in r²SCAN+rVV10 in VASP. The learned potential PET-MAD ranked its faces and endings, and with D3 chose the arrangement, and but for magnetic metals and some other magnets set the film's thinning and inner displacements and each slab's far face, which DFT holds as they are. r²SCAN+rVV10 in our DFT code (PAW, 480 eV, dipole correction) relaxed up to 6 Å on each side of the interface, and the same atoms of each slab alone, for up to three pairs of endings. The values are those of the pair with the highest work of separation less the cost of its two cuts, which is the potential's less what the bare slabs gain in DFT. Band edges are those of the unstrained bulk crystals in HSE06, plus any spin–orbit shift from r²SCAN in VASP, lined up by the atoms' potentials in each slab's middle, and followed to the interface along any field there.", "check_against_measurements": {"summary": "The barriers were compared with published measurements on 249 pairs, whatever face was measured and with a pair's two barriers related by its measured gap, and were 0.45 eV off for electrons and 0.53 for holes (root mean square), with the largest misses on wide gaps. Their differences between two substrates under one metal beat predicting none, though for electrons only narrowly without the gaps of over 5 eV, but those between two metals on one substrate didn't: they were 0.44 eV off against 0.38, though 70% of those measured at 0.2 eV or more had the right sign. The works were compared with those of 62 pairs, mostly from liquid drops on ceramics or glass and then raised by 28% (the median by which the solid metals' calculated surface energies exceed their liquids' measured surface tensions), and were 0.76 J/m² too high on average, most of all on nitrides, SiC and diamond, and their differences were worse than predicting none (1.04 against 0.54 J/m²). The dipole is unchecked. Where two metals' barriers were calculated to differ by 0.65 eV or more, the measured difference was typically a third of that, so a ranking of metals is the calculation's, and may not hold in real contacts. The 25 electron barriers that were calculated at 0.6 eV or less, with 1.5 eV or more for holes, were 0.5 eV too low on average. About a fifth of the library was added after this comparison: most of its magnets, ordered alloys and semimetals, every crystal of over 24 atoms, and those with Pr, Nd or a noble gas. Eleven electron barriers with those metals, seven of them Cr's, were then 0.77 eV off, or 0.43 without Cr on BN, which was 2.2 eV too low. Three more were stopped unfinished.", "properties": {"electron barrier": {"bar": "missed, with an error in a change of substrate of 0.63 eV, against a bar of 0.40 and 1.31 for predicting no change", "least_change_taken_as_resolved": "0.65 eV"}, "hole barrier": {"bar": "missed, with an error in a change of substrate of 0.80 eV, against a bar of 0.40 and 1.71 for predicting no change", "least_change_taken_as_resolved": "0.8 eV"}}, "failed": {"a barrier's change between two metals on one substrate": "an error of 0.44 eV, against a bar of 0.40 and 0.38 for predicting no change", "work of separation": "an error in a change of 1.04 J/m², against a bar of 0.45 and 0.54 for predicting no change"}}, "known_limit": "Against measurements of liquid metals on crystals with a gap, this method's works of separation did worse than predicting no change. They are those of ideal, clean faces, and can be many times the measured ones, above all on diamond, SiC and nitrides. Our DFT code often warns that a k-mesh, which is shifted off Γ, lacks the crystal's symmetry. For 107 bulk crystals with that warning, the HSE06 gaps were within 0.1 eV of VASP's. Its effect on the slabs is untested.", "warnings": ["Nothing tests how far the two crystals would react in time, or whether this interface could be grown. Other faces, endings or oxygen contents can give very different values."], "caution": "Some of these results are doubtful; see the notes after them.", "substrate": {"formula": "Cu2ZnGeS4", "space_group": "I-42m", "lattice_lengths_A": [5.262, 5.262, 10.58], "face": "(110)", "cells_in_the_ending": 1, "outer_planes_before_relaxing": "CuS, ZnGeS₂ at 1.9 Å (the cut goes through a plane of Cu₂S₂, and leaves it partly filled, with CuS)", "on_the_relaxed_bare_face": "each element's outermost atom lies at a depth of 0.0 Å for S, 0.7 Å for Cu, 1.9 Å for Ge and 2.5 Å for Zn", "hse06_gap_eV": 1.66, "r2scan_rvv10_gap_without_spin_orbit_coupling_eV": 0.8, "spin_orbit_coupling_included": true, "bare_ionisation_energy_eV": 6.16, "bare_electron_affinity_eV": 4.5}, "film": {"formula": "PtSe2", "space_group": "P-3m1", "lattice_lengths_A": [3.73, 3.73, 5.346], "face": "(0001)", "cells_in_the_ending": 1, "outer_planes_before_relaxing": "Se, Pt at 1.3 Å, Se at 2.6 Å", "on_the_relaxed_bare_face": "each element's outermost atom lies at a depth of 0.0 Å for Se and 1.3 Å for Pt", "note": "The lattice lengths are the unstrained crystal's, and the bare levels the strained film's.", "bare_work_function_eV": 4.94}, "fit": "10 cells of PtSe₂(0001) on 3 of Cu₂ZnGeS₄(110), with [1-100] along [1-11], in 118.1 Å² and 234 atoms; the film is strained by +0.1% and −2.1% in the plane and +1.7% along its normal", "values": {"electron_barrier_eV": 0.75, "hole_barrier_eV": 0.91, "work_of_separation_J_per_m2": 0.33, "shortest_distance_across_A": 2.35, "interface_dipole_eV": -0.3}, "standard_errors": {"electron_barrier_eV": 0.22, "hole_barrier_eV": 0.22, "interface_dipole_eV": 0.22}, "definitions": {"electron_barrier_eV": "The substrate's conduction edge less the Fermi level.", "hole_barrier_eV": "The Fermi level less the substrate's valence edge.", "work_of_separation_J_per_m2": "The energy to part the interface into two relaxed slabs, with the film still strained.", "shortest_distance_across_A": "The shortest distance between an atom of the substrate and one of the film.", "interface_dipole_eV": "How far joining raises the film's levels against the substrate's, from where a common vacuum level puts them.", "standard_errors": "Rough allowances for tied endings, a field in a slab, charge in r²SCAN's bands or a semimetal's gap on the k-mesh. They aren't statistical, and leave out the method's own error."}, "search": ["the learned potential PET-MAD, with D3's dispersion, relaxed 32 placings, and has a work of separation of 0.34 J/m² for this one", "Cu₂ZnGeS₄ ends, before relaxing and in one cell of its face, in CuS, ZnGeS₂ at 1.9 Å (the cut goes through a plane of Cu₂S₂, and leaves it partly filled, with CuS)", "PtSe₂ ends, before relaxing and in one cell of its face, in Se, Pt at 1.3 Å, Se at 2.6 Å"], "other_endings": [], "bonding": "shortest distance across 2.35 Å (Se–Cu, the film's atom first); contacts within 1.17 times their covalent radii and 0.7 Å of both atoms' shortest: Se–Cu 2.5 per nm² at 2.35–2.40 Å", "structure": {"cell_A": [[6.468, 0.0, 0.0], [-0.091, 18.261, 0.0], [0.0, 0.0, 51.2]], "symbols": "Cu S Zn Ge S S S Cu Cu S Zn Ge S S S Cu Cu S Zn Ge S S S Cu Cu S Zn Ge S S S Cu Cu S Zn Ge S S S Cu Cu S Zn Ge S S S Cu Cu S Zn Ge S S S Cu Cu S Zn Ge S S S Cu Cu S Zn Ge S S S Cu Cu S Zn Ge S S S Cu Cu S Zn Ge S S S Cu Cu S Zn Ge S S S Cu Cu S Zn Ge S S S Cu Cu S Zn Ge S S S Cu Cu S Zn Ge S S S Cu Cu S Zn Ge S S S Cu Cu S Zn Ge S S S Cu Cu S Zn Ge S S S Cu Se Pt Se Se Pt Se Se Pt Se Se Pt Se Se Pt Se Se Pt Se Se Pt Se Se Pt Se Se Pt Se Se Pt Se Se Pt Se Se Pt Se Se Pt Se Se Pt Se Se Pt Se Se Pt Se Se Pt Se Se Pt Se Se Pt Se Se Pt Se Se Pt Se Se Pt Se Se Pt Se Se Pt Se Se Pt Se Se Pt Se Se Pt Se Se Pt Se Se Pt Se Se Pt Se", "substrate_atoms": 144, "positions_from_the_learned_potential_A": [[5.69, 3.65, 7.25], [5.23, 5.56, 6.52], [1.93, 3.35, 9.01], [4.29, 6.0, 8.41], [2.1, 5.49, 8.36], [6.45, 2.22, 8.61], [5.36, 5.36, 10.33], [1.1, 5.99, 10.32], [5.36, 3.1, 10.44], [3.25, 2.24, 10.5], [4.28, 6.09, 12.28], [2.14, 3.04, 12.28], [0.0, 2.34, 12.28], [2.08, 5.29, 12.28], [3.24, 2.27, 14.08], [5.37, 3.04, 14.14], [1.05, 6.09, 14.14], [5.38, 5.31, 14.19], [2.14, 3.04, 16.0], [4.28, 6.09, 16.0], [2.14, 5.39, 16.0], [6.41, 2.25, 16.0], [5.38, 5.31, 17.8], [1.05, 6.09, 17.86], [5.37, 3.04, 17.86], [3.24, 2.27, 17.91], [4.28, 6.09, 19.72], [2.14, 3.04, 19.72], [0.0, 2.34, 19.72], [2.08, 5.29, 19.72], [3.24, 2.27, 21.52], [5.37, 3.04, 21.58], [1.05, 6.09, 21.58], [5.38, 5.31, 21.64], [2.14, 3.04, 23.44], [4.27, 6.09, 23.42], [2.13, 5.39, 23.44], [6.4, 2.25, 23.48], [5.35, 5.3, 25.24], [1.01, 6.14, 25.28], [5.48, 2.94, 25.47], [3.28, 2.3, 25.31], [6.25, 0.31, 26.71], [2.25, 3.02, 27.17], [0.09, 2.43, 27.41], [2.03, 5.32, 27.15], [3.54, 2.71, 28.86], [4.09, 0.6, 29.0], [3.51, 9.74, 7.25], [3.05, 11.65, 6.52], [6.21, 9.44, 9.01], [2.1, 12.09, 8.41], [6.39, 11.57, 8.36], [4.26, 8.31, 8.61], [3.18, 11.45, 10.33], [5.38, 12.07, 10.32], [3.18, 9.19, 10.44], [1.07, 8.33, 10.5], [2.1, 12.17, 12.28], [-0.05, 9.13, 12.28], [4.28, 8.43, 12.28], [6.36, 11.38, 12.28], [1.06, 8.36, 14.08], [3.19, 9.13, 14.14], [5.33, 12.17, 14.14], [3.2, 11.4, 14.19], [-0.05, 9.13, 16.0], [2.1, 12.17, 16.0], [-0.04, 11.47, 16.0], [4.22, 8.34, 16.0], [3.2, 11.4, 17.8], [5.33, 12.17, 17.86], [3.19, 9.13, 17.86], [1.06, 8.36, 17.91], [2.1, 12.17, 19.72], [-0.05, 9.13, 19.72], [4.28, 8.43, 19.72], [6.36, 11.38, 19.72], [1.06, 8.36, 21.52], [3.19, 9.13, 21.58], [5.33, 12.17, 21.58], [3.2, 11.4, 21.64], [6.38, 9.16, 23.4], [2.09, 12.18, 23.42], [6.41, 11.5, 23.46], [4.18, 8.34, 23.47], [3.16, 11.42, 25.25], [5.32, 12.24, 25.34], [3.19, 9.08, 25.4], [1.01, 8.41, 25.27], [3.99, 6.43, 26.69], [6.38, 9.11, 27.13], [4.22, 8.56, 27.36], [6.28, 11.42, 27.26], [1.08, 8.56, 28.84], [1.41, 6.42, 28.91], [1.32, 15.83, 7.25], [0.86, 17.74, 6.52], [4.03, 15.53, 9.01], [-0.08, 18.18, 8.41], [4.2, 17.66, 8.36], [2.07, 14.39, 8.61], [0.99, 17.54, 10.33], [3.19, 18.16, 10.32], [0.99, 15.27, 10.44], [5.35, 14.41, 10.5], [-0.09, 18.26, 12.28], [4.24, 15.22, 12.28], [2.1, 14.52, 12.28], [4.17, 17.47, 12.28], [5.34, 14.44, 14.08], [1.0, 15.22, 14.14], [3.14, 18.26, 14.14], [1.01, 17.49, 14.19], [4.24, 15.22, 16.0], [-0.09, 18.26, 16.0], [4.24, 17.56, 16.0], [2.03, 14.42, 16.0], [1.01, 17.49, 17.8], [3.14, 18.26, 17.86], [1.0, 15.22, 17.86], [5.34, 14.44, 17.91], [-0.09, 18.26, 19.72], [4.24, 15.22, 19.72], [2.1, 14.52, 19.72], [4.17, 17.47, 19.72], [5.34, 14.44, 21.52], [1.0, 15.22, 21.58], [3.14, 18.26, 21.58], [1.01, 17.49, 21.64], [4.23, 15.23, 23.42], [-0.07, 18.26, 23.43], [4.24, 17.58, 23.46], [2.03, 14.44, 23.47], [1.04, 17.47, 25.23], [3.28, 0.02, 25.37], [1.14, 15.1, 25.48], [5.38, 14.51, 25.29], [1.78, 12.51, 26.74], [4.39, 15.18, 27.2], [2.21, 14.63, 27.44], [4.2, 17.51, 27.28], [5.77, 14.62, 28.75], [5.44, 12.46, 29.04], [0.58, 0.96, 44.68], [5.88, 17.39, 43.35], [1.55, 17.39, 42.04], [0.51, 0.95, 39.31], [5.8, 17.38, 37.99], [1.48, 17.37, 36.66], [0.43, 0.95, 33.94], [5.71, 17.32, 32.69], [1.36, 17.31, 31.33], [0.57, 4.61, 44.68], [5.95, 2.78, 43.35], [1.62, 2.78, 42.04], [0.49, 4.6, 39.31], [5.87, 2.77, 37.99], [1.55, 2.76, 36.66], [0.4, 4.55, 33.88], [5.78, 2.74, 32.59], [1.43, 2.71, 31.27], [3.81, 2.78, 44.68], [2.73, 0.96, 43.35], [4.87, 0.95, 42.04], [3.73, 2.77, 39.31], [2.65, 0.94, 37.99], [4.79, 0.94, 36.66], [3.63, 2.73, 33.93], [2.54, 0.9, 32.62], [4.7, 0.81, 31.32], [0.55, 8.26, 44.68], [5.93, 6.43, 43.35], [1.6, 6.43, 42.04], [0.47, 8.25, 39.31], [5.86, 6.42, 37.99], [1.53, 6.42, 36.66], [0.43, 8.23, 33.88], [5.79, 6.39, 32.57], [1.48, 6.33, 31.27], [3.79, 6.44, 44.68], [2.71, 4.61, 43.35], [4.85, 4.6, 42.04], [3.71, 6.42, 39.31], [2.63, 4.59, 37.99], [4.77, 4.59, 36.66], [3.66, 6.39, 33.87], [2.56, 4.53, 32.58], [4.7, 4.58, 31.25], [0.53, 11.91, 44.68], [5.92, 10.09, 43.35], [1.59, 10.08, 42.04], [0.45, 11.9, 39.31], [5.84, 10.07, 37.99], [1.51, 10.07, 36.66], [0.42, 11.86, 33.92], [5.81, 10.05, 32.57], [1.5, 10.12, 31.29], [3.77, 10.09, 44.68], [2.69, 8.26, 43.35], [4.83, 8.25, 42.04], [3.69, 10.08, 39.31], [2.61, 8.25, 37.99], [4.76, 8.24, 36.66], [3.65, 10.04, 33.88], [2.57, 8.23, 32.55], [4.71, 8.23, 31.23], [0.51, 15.57, 44.68], [5.9, 13.74, 43.35], [1.57, 13.73, 42.04], [0.43, 15.55, 39.31], [5.82, 13.73, 37.99], [1.49, 13.72, 36.66], [0.31, 15.51, 34.03], [5.75, 13.71, 32.66], [1.42, 13.72, 31.33], [3.76, 13.74, 44.68], [2.67, 11.91, 43.35], [4.81, 11.91, 42.04], [3.68, 13.73, 39.31], [2.59, 11.9, 37.99], [4.74, 11.89, 36.66], [3.63, 13.72, 34.0], [2.54, 11.9, 32.63], [4.72, 11.9, 31.24], [3.74, 17.39, 44.68], [2.65, 15.56, 43.35], [4.79, 15.56, 42.04], [3.66, 17.38, 39.31], [2.58, 15.55, 37.99], [4.72, 15.55, 36.66], [3.56, 17.37, 33.99], [2.47, 15.53, 32.72], [4.58, 15.53, 31.4]], "relaxed_positions_A": [[5.69, 3.65, 7.25], [5.23, 5.56, 6.52], [1.93, 3.35, 9.01], [4.29, 6.0, 8.41], [2.1, 5.49, 8.36], [6.45, 2.22, 8.61], [5.36, 5.36, 10.33], [1.1, 5.99, 10.32], [5.36, 3.1, 10.44], [3.25, 2.24, 10.5], [4.28, 6.09, 12.28], [2.14, 3.04, 12.28], [0.0, 2.34, 12.28], [2.08, 5.29, 12.28], [3.24, 2.27, 14.08], [5.37, 3.04, 14.14], [1.05, 6.09, 14.14], [5.38, 5.31, 14.19], [2.14, 3.04, 16.0], [4.28, 6.09, 16.0], [2.14, 5.39, 16.0], [6.41, 2.25, 16.0], [5.38, 5.31, 17.8], [1.05, 6.09, 17.86], [5.37, 3.04, 17.86], [3.24, 2.27, 17.91], [4.28, 6.09, 19.72], [2.14, 3.04, 19.72], [0.0, 2.34, 19.72], [2.08, 5.29, 19.72], [3.24, 2.27, 21.52], [5.37, 3.04, 21.58], [1.05, 6.09, 21.58], [5.38, 5.31, 21.64], [2.14, 3.04, 23.44], [4.27, 6.09, 23.42], [2.13, 5.39, 23.44], [6.41, 2.26, 23.48], [5.35, 5.31, 25.24], [1.0, 6.15, 25.27], [5.47, 2.96, 25.46], [3.28, 2.3, 25.31], [6.25, 0.3, 26.74], [2.25, 3.02, 27.17], [0.09, 2.43, 27.4], [2.02, 5.32, 27.13], [3.52, 2.69, 28.88], [4.12, 0.6, 29.01], [3.51, 9.74, 7.25], [3.05, 11.65, 6.52], [6.21, 9.44, 9.01], [2.1, 12.09, 8.41], [6.39, 11.57, 8.36], [4.26, 8.31, 8.61], [3.18, 11.45, 10.33], [5.38, 12.07, 10.32], [3.18, 9.19, 10.44], [1.07, 8.33, 10.5], [2.1, 12.17, 12.28], [-0.05, 9.13, 12.28], [4.28, 8.43, 12.28], [6.36, 11.38, 12.28], [1.06, 8.36, 14.08], [3.19, 9.13, 14.14], [5.33, 12.17, 14.14], [3.2, 11.4, 14.19], [-0.05, 9.13, 16.0], [2.1, 12.17, 16.0], [-0.04, 11.47, 16.0], [4.22, 8.34, 16.0], [3.2, 11.4, 17.8], [5.33, 12.17, 17.86], [3.19, 9.13, 17.86], [1.06, 8.36, 17.91], [2.1, 12.17, 19.72], [-0.05, 9.13, 19.72], [4.28, 8.43, 19.72], [6.36, 11.38, 19.72], [1.06, 8.36, 21.52], [3.19, 9.13, 21.58], [5.33, 12.17, 21.58], [3.2, 11.4, 21.64], [6.38, 9.16, 23.39], [2.09, 12.19, 23.42], [6.4, 11.51, 23.47], [4.18, 8.35, 23.47], [3.16, 11.43, 25.26], [5.32, 12.23, 25.36], [3.18, 9.1, 25.4], [1.01, 8.41, 25.27], [3.98, 6.41, 26.71], [6.38, 9.1, 27.13], [4.21, 8.55, 27.34], [6.28, 11.41, 27.26], [1.03, 8.52, 28.86], [1.45, 6.39, 28.92], [1.32, 15.83, 7.25], [0.86, 17.74, 6.52], [4.03, 15.53, 9.01], [-0.08, 18.18, 8.41], [4.2, 17.66, 8.36], [2.07, 14.39, 8.61], [0.99, 17.54, 10.33], [3.19, 18.16, 10.32], [0.99, 15.27, 10.44], [5.35, 14.41, 10.5], [-0.09, 18.26, 12.28], [4.24, 15.22, 12.28], [2.1, 14.52, 12.28], [4.17, 17.47, 12.28], [5.34, 14.44, 14.08], [1.0, 15.22, 14.14], [3.14, 18.26, 14.14], [1.01, 17.49, 14.19], [4.24, 15.22, 16.0], [-0.09, 18.26, 16.0], [4.24, 17.56, 16.0], [2.03, 14.42, 16.0], [1.01, 17.49, 17.8], [3.14, 18.26, 17.86], [1.0, 15.22, 17.86], [5.34, 14.44, 17.91], [-0.09, 18.26, 19.72], [4.24, 15.22, 19.72], [2.1, 14.52, 19.72], [4.17, 17.47, 19.72], [5.34, 14.44, 21.52], [1.0, 15.22, 21.58], [3.14, 18.26, 21.58], [1.01, 17.49, 21.64], [4.24, 15.24, 23.42], [-0.08, 18.26, 23.43], [4.24, 17.58, 23.46], [2.03, 14.44, 23.47], [1.04, 17.47, 25.24], [3.27, 0.02, 25.38], [1.13, 15.12, 25.47], [5.39, 14.51, 25.28], [1.77, 12.51, 26.75], [4.39, 15.17, 27.21], [2.21, 14.63, 27.42], [4.2, 17.5, 27.28], [5.77, 14.58, 28.75], [5.43, 12.41, 29.06], [0.58, 0.95, 44.72], [5.88, 17.39, 43.39], [1.55, 17.38, 42.08], [0.5, 0.94, 39.35], [5.8, 17.37, 38.03], [1.47, 17.37, 36.71], [0.43, 0.96, 33.96], [5.71, 17.34, 32.72], [1.37, 17.32, 31.34], [0.56, 4.61, 44.72], [5.95, 2.78, 43.39], [1.62, 2.77, 42.08], [0.49, 4.59, 39.35], [5.87, 2.76, 38.03], [1.55, 2.76, 36.71], [0.4, 4.56, 33.9], [5.79, 2.74, 32.61], [1.44, 2.72, 31.28], [3.81, 2.78, 44.72], [2.72, 0.95, 43.39], [4.86, 0.95, 42.08], [3.73, 2.77, 39.35], [2.65, 0.94, 38.03], [4.79, 0.93, 36.71], [3.64, 2.73, 33.95], [2.55, 0.9, 32.63], [4.71, 0.82, 31.33], [0.55, 8.26, 44.72], [5.93, 6.43, 43.39], [1.6, 6.42, 42.08], [0.47, 8.25, 39.35], [5.85, 6.42, 38.03], [1.53, 6.41, 36.71], [0.42, 8.23, 33.88], [5.78, 6.39, 32.57], [1.48, 6.33, 31.27], [3.79, 6.43, 44.72], [2.71, 4.6, 43.39], [4.85, 4.6, 42.08], [3.71, 6.42, 39.35], [2.63, 4.59, 38.03], [4.77, 4.59, 36.71], [3.65, 6.41, 33.87], [2.56, 4.54, 32.6], [4.7, 4.57, 31.26], [0.53, 11.91, 44.72], [5.91, 10.08, 43.39], [1.58, 10.08, 42.08], [0.45, 11.9, 39.35], [5.83, 10.07, 38.03], [1.51, 10.06, 36.71], [0.4, 11.86, 33.93], [5.79, 10.05, 32.57], [1.48, 10.14, 31.28], [3.77, 10.08, 44.72], [2.69, 8.26, 43.39], [4.83, 8.25, 42.08], [3.69, 10.07, 39.35], [2.61, 8.24, 38.03], [4.75, 8.24, 36.71], [3.64, 10.03, 33.89], [2.57, 8.24, 32.54], [4.71, 8.23, 31.22], [0.51, 15.56, 44.72], [5.89, 13.73, 43.39], [1.57, 13.73, 42.08], [0.43, 15.55, 39.35], [5.82, 13.72, 38.03], [1.49, 13.72, 36.71], [0.32, 15.51, 34.04], [5.75, 13.71, 32.67], [1.43, 13.72, 31.35], [3.75, 13.74, 44.72], [2.67, 11.91, 43.39], [4.81, 11.9, 42.08], [3.67, 13.72, 39.35], [2.59, 11.9, 38.03], [4.74, 11.89, 36.71], [3.63, 13.72, 34.01], [2.53, 11.9, 32.66], [4.7, 11.91, 31.26], [3.73, 17.39, 44.72], [2.65, 15.56, 43.39], [4.79, 15.56, 42.08], [3.66, 17.38, 39.35], [2.57, 15.55, 38.03], [4.72, 15.54, 36.71], [3.56, 17.38, 34.01], [2.48, 15.54, 32.73], [4.59, 15.56, 31.41]], "largest_force_eV_per_A": 0.041}, "notes_on_the_results": {"warnings": ["Cu₂ZnGeS₄'s bare levels, and so the dipole, are those of its partly filled plane, and may be far from a real surface's. So may the line-up, where the crystals hardly bond.", "PtSe₂ has few states at its Fermi level, which its faces, strain or doping can therefore move, and it's calculated without spin–orbit coupling. On this k-mesh its slab shows a gap of 0.45 eV, within which that level is unsure, and the standard errors allow half of it.", "The calculated cell of PtSe₂ differs in shape from its measured one by over 5%, so the fit and the strains may not be the real crystal's."]}, "run_times": ["structure search with the learned potential PET-MAD and D3 (234 atoms): 408 s on 16 vCPUs (AMD EPYC).", "r²SCAN+rVV10 potentials and edges of a bulk crystal in our DFT code (8 atoms): 7 s on 16 vCPUs (AMD EPYC).", "HSE06 band edges of a bulk crystal in our DFT code (8 atoms): 18 s on 16 vCPUs (AMD EPYC).", "r²SCAN+rVV10 relaxation of a slab in our DFT code (234 atoms): 484 s on 60 vCPUs (AMD EPYC).", "r²SCAN+rVV10 single point of a slab in our DFT code, 2 runs (144 to 234 atoms): 143 to 573 s each on 60 vCPUs (AMD EPYC, Intel Xeon).", "r²SCAN+rVV10 relaxation of a slab in our DFT code, 2 runs (90 to 144 atoms): 212 to 557 s each on 16 vCPUs (Intel Xeon).", "r²SCAN+rVV10 single point of a slab in our DFT code (90 atoms): 225 s on 16 vCPUs (Intel Xeon)."]}